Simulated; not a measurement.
{"fragment": "Si2H6", "formula": "Si2H6", "covered_by": "Br*, 12 in the cell, or 7.9 a nm²", "face": "TaSi₂(10-12)", "about": "Part of a network of reactions for the thermal atomic layer deposition of TaSi2 on itself. The slab was cut from the crystal at rev-vdW-DF2's lattice (a = 4.800, c = 6.586 Å), and is 7.6 Å thick, with its lowest 52% of atoms held and Si outermost. In rev-vdW-DF2 it had the lowest surface energy of 24 endings of 6 low-index faces that aren't polar, each in its smallest cell, at chemical potentials midway between those of the film's equilibria with its two neighbouring solids. In rev-vdW-DF2's tests of this slab with Cl, CO and an adatom, a finer k-mesh than the energies' moved an energy of adsorption by up to 0.009 eV (0.6%), a wider cell (where the site was the same) by 0.01 eV (0.7%), and more held layers by 0.06 eV (3.8%), where the percentages are of those energies' mean size.", "method": "Plane-wave PAW DFT in our DFT code. rev-vdW-DF2 made the structures and vibrations, from starts that learned potentials proposed, and r²SCAN+rVV10, optB88-vdW and RPBE are single points on those structures. optB88-vdW is close kin to rev-vdW-DF2, so their agreement shows little. RPBE has no dispersion, so it binds large fragments too weakly, to the slab and to each other. A star marks what is adsorbed. Energies are electronic, with no zero-point energy unless they say so. PET-MAD ran with D3 dispersion. The slab is Ta27Si60, with its lowest 45 atoms held, in a cell of 1.53 nm² by 27.5 Å, with a dipole correction. Its k-mesh is 2×2 shifted for structures and 3×3 shifted for energies, which are extrapolated from a Gaussian smearing of 0.2 eV. Each energy had a search for lower electronic states. rev-vdW-DF2's also tested for a magnet, and the other methods have spin only where it found one. In a bond or a structure the slab's atoms are marked (s) and the layer's (l), and z is from the slab's highest atom under the layer alone. Atoms count as bonded within 1.22 times the sum of their covalent radii plus 0.1 Å, and hollows of different stacking aren't told apart. Wavenumbers are with the slab held still, so by the reduced mass the stretch of a bond to one of its atoms is too low, by up to about half where that atom is much the lighter. The layer is held still too, so the stretch of a heavy atom's bond to one of its light atoms can be several times too low. The layer's copies are spectators, and whatever the equation names is added to them. Every structure has that same count, which stay whole on the slab but are arranged anew, and its energy is taken against the layer alone, as its own search arranged it, which needn't be the lowest way. What is added can squeeze the spectators into the rest of a small cell, which can cost more than on a wide face at this coverage. Only a metal atom that is added, bare or in a complex, may bond to spectators, and not if one of its ligands is their like. Any other bond to one counts as another species, and so as another step. Whether such a layer would form, or last at a process's temperature, isn't tested here.", "the_layer_alone_in_rev-vdW-DF2": {"copies_by_their_bonds": {"Br to 1 Si and 1 Ta": 6, "Br to 1 Si": 5, "Br to 1 Ta": 1}, "it_rebuilds_the_face": "It moves atoms of the slab by up to about 1.4 Å."}, "known_errors": ["Against 9 binding energies of H, O and small molecules on Ru, Rh and Ir, derived from measurements, the mean absolute error was 0.33 eV (29% of the mean size) in rev-vdW-DF2, 0.49 (43%) in r²SCAN+rVV10, 0.33 (29%) in optB88-vdW and 0.29 (25%) in RPBE. In rev-vdW-DF2, all of them were too strong. RPBE's error is mostly that of NH₃ and two alkanes, which it binds too weakly or not at all. In rev-vdW-DF2, 7 differences between them of over 0.2 eV (0.61 on average) were 25% off, and 100% had the right sign. So rev-vdW-DF2 missed our pass mark (0.2 eV and 25%, with differences under 50% off and 85% right in sign). Trends between faces are barely tested. No measured case had a halogen, a precursor or a large ligand, or was on Mo or a compound.", "That check is of clean faces. Among spectators only two values were checked, water's binding among O on Ru and CO's barrier to burning among O on Rh (with 0.44 of a layer, against the measured 0.5), and the mean absolute error was 0.18 eV (20% of the mean size) in rev-vdW-DF2, 0.33 (37%) in r²SCAN+rVV10, 0.18 (21%) in optB88-vdW and 0.27 (30%) in RPBE. These are too few for a pass.", "A lower arrangement may exist. A fragment that is no step's reactant has seldom had such a start.", "Of 161 random states and tops on covered faces, a search twice as long from another seed found one lower by over 0.1 eV for 29 (18%), by 1.12 eV at most, and only a higher one for 25. It found one for 1 of the 2 that had none.", "In 14 random cases with no spin in the narrower cells, VASP's r²SCAN+rVV10 gave the saddles' heights over their two ends within 0.008 eV of this program's on average (1.0% of their mean size), and 0.04 eV at worst."], "search": "The learned potential PET-MAD relaxed 112 starts, and then 96 changes to the lowest. The starts brought the free molecule down onto the layer or into a hole in it, or took its poses from the clean face, so a lower form may lie behind a barrier. Some were set aside, as one of the slab's atoms left its site (14 starts); it broke up (9 starts). Another learned potential relaxed the lowest again. DFT relaxed 5 of the proposed structures.", "reaction": "Si2H6(g) → Si2H6*", "its_energy_eV": {"covered": {"rev-vdW-DF2": -0.3, "r²SCAN+rVV10": -0.3, "optB88-vdW": -0.4, "RPBE": 0.17, "range": "0.57 eV, 195% of their mean size (0.10 eV without RPBE)", "signs": "differ, but only by RPBE's"}}, "in_rev-vdW-DF2": {"bonded": "it lies clear of the slab", "bonded_on_the_clean_face": "Si to 1 Si and 2 Ta; H to 1 Ta; Si to 1 Si and 1 Ta; H to 1 Si", "bonds_to_the_slab_Å": "none, and the nearest contact is 4.45 Å", "own_bonds_Å": {"Si1–H2": 1.5, "Si1–H3": 1.5, "Si1–H4": 1.5, "Si1–Si5": 2.35, "Si5–H6": 1.49, "Si5–H7": 1.49, "Si5–H8": 1.49}, "bader_charge_e": -0.0, "bader_charges_e": {"Si1": 1.93, "H2": -0.65, "H3": -0.65, "H4": -0.65, "Si5": 1.95, "H6": -0.65, "H7": -0.65, "H8": -0.65}, "work_function_eV": {"the_layer_alone": 5.26, "with_it": 5.27}, "wavenumbers_cm-1": "28 36 47 55 78 102 167 365 379 417 606 610 813 887 907 912 922 927 2137 2146 2148 2149 2157 2163", "to_the_nearest_spectators_Å": ["H7–Br(l) 3.49", "H3–Br(l) 3.51", "H4–Br(l) 3.58"]}, "notes": ["Si2H6* is bound differently on the clean face (Si to 1 Si and 2 Ta; H to 1 Ta; Si to 1 Si and 1 Ta; H to 1 Si), so the two faces' values are of unlike states."], "doubts": ["Some of these results are doubtful; see the notes after them."], "notes_on_the_results": {"doubts": ["Si2H6*, with the layer, moves an atom of the slab by about 1.35 Å, so it doesn't simply lie on the face as that was cut.", "On PET-MAD 15 of 112 starts of Si2H6* broke up, so it may split where it reaches the slab, as most of those starts put it in a ready hole in the layer. Its state is only the lowest that stayed whole.", "On PET-MAD 13 of 40 starts of Si2H6* on the clean face broke up, so it may split as it lands. Its state is only the lowest that stayed whole."]}, "run_times": ["a search for a fragment's layers with the learned potential PET-MAD (109 atoms): 3,110 s on 16 vCPUs (AMD EPYC).", "anneals by molecular dynamics, and relaxations with a learned potential, and not DFT (99 atoms): 97 s on one shared H100.", "relaxations with a learned potential, and not DFT, 2 runs (99 to 107 atoms): 2 s each on one shared H100.", "rev-vdW-DF2 relaxation of a slab in our DFT code, 9 runs (99 to 107 atoms): 123 to 1,306 s each on 16 vCPUs (AMD EPYC, Intel Xeon).", "rev-vdW-DF2 single point on a slab in our DFT code, with a search for lower electronic states, 4 runs (99 to 107 atoms): 35 to 524 s each on 16 vCPUs (AMD EPYC, Intel Xeon).", "a search for a fragment's poses with the learned potential PET-MAD (95 atoms): 487 s on 16 vCPUs (AMD EPYC).", "a search for a fragment's poses among spectators with the learned potential PET-MAD (107 atoms): 854 s on 16 vCPUs (AMD EPYC).", "r²SCAN+rVV10 single point on a slab in our DFT code, with a search for lower electronic states, 2 runs (99 to 107 atoms): 216 to 790 s each on 16 vCPUs (AMD EPYC, Intel Xeon).", "optB88-vdW single point on a slab in our DFT code, with a search for lower electronic states, 2 runs (99 to 107 atoms): 79 to 145 s each on 16 vCPUs (AMD EPYC, Intel Xeon).", "RPBE single point on a slab in our DFT code, with a search for lower electronic states, 2 runs (99 to 107 atoms): 66 to 68 s each on 16 vCPUs (AMD EPYC).", "rev-vdW-DF2 force constants of an adsorbate by finite differences in our DFT code, 2 runs (107 atoms): 728 to 1,596 s each on 16 vCPUs (Intel Xeon)."]}